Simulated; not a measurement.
{"material": "amorphous SiO₂/largely crystalline HfO₂ with an oxide layer of 50% Bi and 50% Zr", "family": "dipole layers between amorphous silica and largely crystalline hafnia", "design": {"dopant": "Bi", "codopant": "Zr", "share": 50}, "added_cations_1e14_per_cm2": {"Bi": 3.63, "Zr": 3.63}, "method": "Learned potentials made this structure. NEP89 quenched the two films, and PET-MAD relaxed them, and then, with every mass set to 25 u, melted the middle of the stack at 5000 K, held it at 3200 K for 4.5 ps, cooled it to 1400 K in 9 ps and then to 100 K, and relaxed it. r²SCAN at 500 eV (PAW, Γ point, dipole correction) then relaxed it for up to 12 steps, towards 0.12 eV/Å. Atoms tagged 0 stayed where the potentials put them, and those tagged 2 moved as one body. The undoped stacks' and crystalline oxides' values were calculated beforehand in the DFT code, with the same PAW files. A threshold shift is the vacuum step of a blank, which is the same stack with a layer of HfO₂, less this stack's.", "check_against_measurements": "This method missed its check: for six elements, differences between mean shifts were 0.32 V off, where 0.25 was allowed and predicting no change gives 0.44. That supports a large change's direction, and not its size. The other quantities are unchecked. No measured shift was compared for Bi. No measured shift was compared for Zr.", "limits": "There is no silicon channel, gate metal or fixed charge, and the layer was put at the interface by hand. The potentials have no explicit long-range electrostatics. PET-MAD's energies favour large dipoles more than r²SCAN's do, so it probably exaggerates differences between layers. The slab's free faces can set its gap. The melt's height is fixed by an assumed volume for each oxide, which the added thickness mostly repeats.", "note": "This is one small glass. Its step scatters from glass to glass by 0.6 to 1.2 V, depending on the layer, so only the mean of many is a prediction. A state's shares are as the DFT code divides it among the atoms, and another division would give other shares.", "zero_of_the_shifts": "The blank only adds HfO₂ to HfO₂, which should shift nothing, yet its vacuum step lies 0.26 ± 0.05 V from that of the stack with no layer, for an unknown cause. So the zero of these shifts is unsure by about that much, and those from the blank were mostly more negative than the measured ones.", "threshold_shift_of_all_cells_V": {"mean": -0.333, "standard_error": 0.068, "cells": 127, "mean_from_the_stack_with_no_layer": -0.069}, "r2SCAN": {"vacuum_step_hafnia_less_silica_eV": -0.59, "slab_gap_eV": 3.371, "highest_filled_state_shares": {"O": 0.96, "Si": 0.0, "Hf": 0.04, "Bi": 0.0, "Zr": 0.0}, "lowest_empty_state_shares": {"O": 0.44, "Si": 0.0, "Hf": 0.12, "Bi": 0.42, "Zr": 0.02}, "threshold_shift_V": -0.555, "largest_force_left_eV_per_angstrom": 0.077, "dopants": {"Bi": {"effective_coordination_number": 3.59, "oxygen_bond_angstrom": 2.226, "share_of_its_oxygens_on_Si": 0.08, "share_of_its_oxygens_on_Hf": 0.92}, "Zr": {"effective_coordination_number": 5.06, "oxygen_bond_angstrom": 2.08, "share_of_its_oxygens_on_Si": 0.17, "share_of_its_oxygens_on_Hf": 0.78}}, "Si_O_Si_bridges": 44, "oxygens_on_one_Si": 8, "O_O_bonds": 0}, "structure_from_the_learned_potentials": {"cell_angstrom": [10.5, 10.5, 29.0], "elements": "O O O O O O O O O Si O O Si Si O Si Si Si O O O O O O O Si O O O O O Si O O O O O O O O O O Si Si Si O Si O O O Si O O O Si Si O O Si Si Si O Si O Si Si O O Si O Si Si O Hf O O Hf Hf Hf O O Hf Hf O O O O Hf O O O O Hf Hf Hf Hf Hf O O O O Hf Hf O O O Hf O Hf O O O Hf Hf O O Hf O O Hf O Hf O O O Hf Hf O O O O O O Hf O O O O O O O O O O O O Bi Bi Zr Zr O O O O Bi O Zr Zr O O O O O Bi O O", "tags": "0110111011010100010100100010011100100001110011011111110100010000010011112111221212211112112211111122211222221222112122222212122111112212221211111111111111111111111111", "positions_angstrom": [[2.528, 2.356, 7.679], [2.103, 2.81, 14.771], [7.217, 0.399, 11.562], [9.384, 2.866, 5.406], [0.229, 4.196, 11.855], [0.942, 1.664, 12.565], [4.96, 4.559, 18.084], [5.701, 1.542, 8.064], [4.922, 2.194, 10.71], [2.459, 8.582, 9.45], [9.777, 0.232, 5.676], [9.774, 6.464, 12.1], [1.121, 2.605, 8.453], [6.758, 4.761, 13.156], [4.651, 5.591, 5.136], [5.046, 5.304, 8.29], [5.757, 1.38, 6.451], [10.285, 9.702, 9.483], [10.267, 6.33, 7.492], [5.847, 3.451, 12.892], [6.161, 8.542, 7.794], [0.676, 4.146, 8.296], [6.016, 9.17, 13.049], [8.3, 8.687, 6.124], [2.06, 7.514, 8.277], [2.782, 2.344, 6.06], [2.735, 6.994, 13.398], [6.246, 7.569, 5.351], [6.214, 5.723, 7.259], [10.072, 8.257, 10.194], [1.401, 9.844, 9.338], [9.366, 5.065, 11.404], [2.756, 3.814, 5.372], [6.211, 10.37, 5.977], [9.502, 0.31, 10.328], [10.495, 1.789, 7.611], [9.468, 9.701, 8.13], [2.093, 6.323, 5.967], [4.251, 1.66, 5.838], [3.986, 9.062, 9.188], [1.019, 2.3, 10.037], [6.324, 8.622, 10.423], [6.706, 8.83, 6.297], [8.045, 3.649, 5.992], [2.184, 8.296, 12.548], [4.124, 1.481, 13.14], [3.29, 5.213, 5.955], [3.754, 5.001, 14.977], [7.641, 4.859, 14.539], [4.93, 6.628, 9.244], [4.512, 2.776, 12.204], [5.588, 4.032, 9.103], [7.43, 2.178, 9.721], [8.397, 8.659, 12.154], [1.117, 7.121, 7.006], [8.286, 1.3, 10.756], [1.428, 1.684, 5.411], [7.371, 4.934, 5.164], [9.78, 4.975, 8.258], [0.28, 2.581, 11.464], [6.162, 5.963, 5.653], [6.855, 2.518, 6.016], [9.676, 9.382, 6.56], [8.59, 4.231, 7.432], [10.389, 1.69, 5.98], [5.374, 8.205, 9.162], [3.717, 4.89, 7.485], [0.492, 8.458, 6.314], [6.943, 9.308, 11.756], [9.29, 5.186, 9.791], [5.859, 2.468, 9.4], [9.838, 8.026, 11.764], [3.576, 8.952, 23.864], [5.221, 3.393, 19.71], [5.873, 6.133, 13.267], [6.388, 7.218, 15.802], [1.827, 2.551, 23.434], [1.828, 7.8, 23.431], [1.965, 0.84, 14.02], [7.079, 6.511, 23.8], [8.141, 1.935, 19.194], [3.576, 5.136, 22.333], [5.327, 7.799, 23.432], [0.765, 5.308, 15.155], [1.53, 10.146, 17.997], [3.506, 10.401, 20.239], [7.1, 4.305, 20.129], [0.081, 10.386, 22.333], [8.524, 8.946, 15.849], [0.155, 5.029, 20.272], [0.075, 3.702, 23.857], [5.326, 9.266, 22.044], [7.129, 1.265, 17.163], [5.134, 9.354, 19.452], [4.072, 6.304, 18.469], [0.331, 5.883, 16.924], [4.983, 10.464, 14.22], [4.246, 9.806, 17.774], [0.078, 6.512, 23.8], [3.578, 1.262, 23.806], [1.828, 4.016, 22.042], [7.457, 8.069, 17.483], [1.911, 1.048, 19.509], [8.829, 9.27, 22.04], [1.829, 1.289, 21.852], [8.83, 6.541, 21.846], [8.827, 2.549, 23.426], [0.078, 8.954, 23.858], [10.238, 9.551, 16.762], [7.074, 3.7, 23.853], [5.324, 1.287, 21.846], [7.078, 1.26, 23.797], [9.066, 3.617, 19.754], [1.858, 4.024, 19.598], [5.327, 6.538, 21.848], [0.422, 2.517, 19.829], [5.325, 2.55, 23.427], [8.826, 4.019, 22.039], [8.833, 1.29, 21.844], [0.077, 5.135, 22.332], [1.83, 6.538, 21.848], [7.077, 10.384, 22.331], [3.33, 2.595, 20.038], [3.577, 3.703, 23.859], [9.462, 4.525, 17.984], [7.076, 5.136, 22.331], [3.577, 10.385, 22.337], [9.136, 8.594, 18.516], [5.619, 2.043, 18.268], [6.802, 9.841, 17.954], [3.624, 5.079, 20.206], [0.22, 10.295, 20.232], [1.83, 9.264, 22.04], [8.828, 7.802, 23.428], [6.936, 10.081, 20.306], [3.577, 6.511, 23.803], [0.078, 1.261, 23.803], [5.325, 4.017, 22.037], [3.368, 0.602, 15.582], [7.078, 8.952, 23.857], [9.179, 0.533, 17.522], [5.834, 7.476, 18.699], [3.38, 7.878, 19.615], [2.793, 9.73, 13.004], [0.924, 7.824, 16.939], [9.162, 2.39, 11.545], [7.498, 4.635, 16.78], [3.59, 2.656, 16.451], [2.213, 4.653, 13.848], [2.867, 9.162, 16.629], [2.41, 7.977, 10.955], [7.874, 4.786, 11.954], [0.544, 8.56, 12.687], [7.962, 2.759, 16.254], [1.344, 7.974, 20.016], [4.159, 8.816, 14.99], [4.55, 6.857, 14.732], [8.759, 0.006, 19.499], [3.27, 3.806, 12.28], [8.862, 6.493, 16.475], [2.082, 2.542, 17.905], [3.646, 7.143, 16.707], [6.195, 0.732, 15.475], [8.104, 7.2, 14.522], [1.965, 5.493, 18.173], [0.934, 10.166, 15.264]]}, "structure_after_r2SCAN": {"cell_angstrom": [10.5, 10.5, 29.0], "elements": "O O O O O O O O O Si O O Si Si O Si Si Si O O O O O O O Si O O O O O Si O O O O O O O O O O Si Si Si O Si O O O Si O O O Si Si O O Si Si Si O Si O Si Si O O Si O Si Si O Hf O O Hf Hf Hf O O Hf Hf O O O O Hf O O O O Hf Hf Hf Hf Hf O O O O Hf Hf O O O Hf O Hf O O O Hf Hf O O Hf O O Hf O Hf O O O Hf Hf O O O O O O Hf O O O O O O O O O O O O Bi Bi Zr Zr O O O O Bi O Zr Zr O O O O O Bi O O", "tags": "0110111011010100010100100010011100100001110011011111110100010000010011112111221212211112112211111122211222221222112122222212122111112212221211111111111111111111111111", "positions_angstrom": [[2.528, 2.356, 7.679], [2.166, 2.635, 14.712], [7.232, 0.309, 11.572], [9.384, 2.866, 5.406], [0.258, 4.095, 11.839], [0.955, 1.523, 12.522], [5.024, 4.299, 17.954], [5.701, 1.542, 8.064], [4.898, 2.087, 10.64], [2.475, 8.564, 9.45], [9.777, 0.232, 5.676], [9.852, 6.381, 12.055], [1.121, 2.605, 8.453], [6.765, 4.612, 13.086], [4.651, 5.591, 5.136], [5.046, 5.304, 8.29], [5.757, 1.38, 6.451], [10.294, 9.663, 9.482], [10.267, 6.33, 7.492], [5.872, 3.306, 12.772], [6.161, 8.542, 7.794], [0.676, 4.146, 8.296], [6.058, 8.997, 13.003], [8.3, 8.687, 6.124], [2.06, 7.514, 8.277], [2.782, 2.344, 6.06], [2.751, 6.855, 13.341], [6.246, 7.569, 5.351], [6.214, 5.723, 7.259], [10.099, 8.199, 10.157], [1.411, 9.824, 9.356], [9.412, 4.981, 11.39], [2.756, 3.814, 5.372], [6.211, 10.37, 5.977], [9.505, 0.257, 10.337], [10.495, 1.789, 7.611], [9.468, 9.701, 8.13], [2.093, 6.323, 5.967], [4.251, 1.66, 5.838], [4.001, 9.06, 9.203], [1.011, 2.249, 10.02], [6.382, 8.561, 10.385], [6.706, 8.83, 6.297], [8.045, 3.649, 5.992], [2.226, 8.171, 12.515], [4.156, 1.343, 13.083], [3.29, 5.213, 5.955], [3.816, 4.82, 14.876], [7.591, 4.656, 14.497], [4.921, 6.622, 9.238], [4.511, 2.635, 12.144], [5.592, 4.023, 9.105], [7.43, 2.137, 9.748], [8.45, 8.564, 12.13], [1.117, 7.121, 7.006], [8.282, 1.236, 10.771], [1.428, 1.684, 5.411], [7.371, 4.934, 5.164], [9.78, 4.975, 8.258], [0.285, 2.478, 11.462], [6.162, 5.963, 5.653], [6.855, 2.518, 6.016], [9.676, 9.382, 6.56], [8.59, 4.231, 7.432], [10.389, 1.69, 5.98], [5.382, 8.191, 9.16], [3.717, 4.89, 7.485], [0.492, 8.458, 6.314], [6.995, 9.206, 11.737], [9.296, 5.145, 9.786], [5.868, 2.452, 9.394], [9.889, 7.944, 11.728], [3.637, 8.622, 23.746], [5.273, 3.13, 19.606], [5.886, 5.981, 13.155], [6.435, 7.034, 15.699], [1.888, 2.222, 23.316], [1.888, 7.47, 23.314], [1.989, 0.681, 13.969], [7.139, 6.181, 23.683], [8.177, 1.665, 19.092], [3.637, 4.806, 22.216], [5.388, 7.47, 23.315], [0.772, 5.11, 15.057], [1.587, 9.864, 17.92], [3.545, 10.082, 20.133], [7.157, 4.03, 20.004], [0.141, 10.057, 22.215], [8.601, 8.708, 15.747], [0.218, 4.726, 20.148], [0.135, 3.372, 23.74], [5.386, 8.937, 21.926], [7.201, 1.02, 17.075], [5.192, 9.08, 19.338], [4.116, 6.034, 18.344], [0.366, 5.637, 16.839], [5.008, 10.298, 14.14], [4.301, 9.558, 17.679], [0.138, 6.183, 23.682], [3.639, 0.932, 23.688], [1.888, 3.686, 21.924], [7.51, 7.821, 17.399], [1.982, 0.772, 19.422], [8.89, 8.941, 21.922], [1.89, 0.959, 21.734], [8.891, 6.212, 21.728], [8.888, 2.22, 23.309], [0.139, 8.624, 23.74], [10.304, 9.313, 16.672], [7.135, 3.37, 23.736], [5.384, 0.958, 21.728], [7.139, 0.931, 23.679], [9.132, 3.337, 19.645], [1.92, 3.74, 19.481], [5.388, 6.209, 21.731], [0.469, 2.216, 19.72], [5.386, 2.22, 23.31], [8.887, 3.689, 21.921], [8.893, 0.961, 21.726], [0.137, 4.806, 22.214], [1.89, 6.208, 21.731], [7.138, 10.054, 22.214], [3.397, 2.295, 19.938], [3.638, 3.373, 23.742], [9.516, 4.261, 17.875], [7.137, 4.806, 22.214], [3.638, 10.055, 22.22], [9.191, 8.355, 18.422], [5.662, 1.79, 18.146], [6.849, 9.592, 17.829], [3.695, 4.775, 20.07], [0.298, 9.979, 20.123], [1.891, 8.934, 21.922], [8.889, 7.473, 23.311], [7.006, 9.767, 20.186], [3.638, 6.181, 23.686], [0.138, 0.931, 23.686], [5.385, 3.687, 21.92], [3.412, 0.412, 15.508], [7.138, 8.622, 23.739], [9.232, 0.278, 17.429], [5.884, 7.208, 18.576], [3.449, 7.589, 19.515], [2.872, 9.595, 12.956], [0.966, 7.568, 16.854], [9.164, 2.309, 11.573], [7.528, 4.391, 16.726], [3.684, 2.45, 16.374], [2.247, 4.468, 13.795], [2.925, 8.932, 16.53], [2.435, 7.883, 10.917], [7.929, 4.697, 11.938], [0.594, 8.48, 12.652], [8.011, 2.533, 16.159], [1.407, 7.75, 19.882], [4.22, 8.63, 14.911], [4.599, 6.682, 14.638], [8.822, -0.252, 19.416], [3.263, 3.652, 12.192], [8.902, 6.254, 16.398], [2.163, 2.289, 17.807], [3.695, 6.924, 16.605], [6.247, 0.529, 15.378], [8.167, 6.981, 14.452], [2.024, 5.222, 18.055], [1.002, 9.95, 15.192]]}, "run_times": ["melt and quench of 2 cells with the learned potential PET-MAD, 64 runs (166 atoms): 2,964 to 5,564 s each on 4 vCPUs (AMD EPYC).", "r²SCAN relaxation, 128 runs (166 atoms): 110 to 725 s each on 16 vCPUs (AMD EPYC, Intel Xeon).", "HSE06 single point, 4 runs (166 atoms): 494 to 808 s each on 16 vCPUs (AMD EPYC, Intel Xeon)."]}